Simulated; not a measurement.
{"formula": "BaSrTi2O6", "space_group": "Fm-3m", "property": "a calculation that gave no result", "of": "the paramagnet's gap, local moments and mass enhancement, from its d electrons' repulsion", "method": {"name": "DFT+DMFT, starting from the crystal as relaxed in r²SCAN", "program": "Quantum ESPRESSO 7.5", "settings": {"double_counting": "following", "kelvin": 600, "anion_u": true}, "in_general": "Dynamical mean-field theory solves open d shells' density–density repulsion by quantum Monte Carlo, without magnetic order, spin–orbit coupling or correlations between atoms. It starts from DFT, with a fixed U lowering anions' p levels. U is from linear response (±0.5 eV), and J 70% of the atom's. Gaps are mostly within 1 eV of measurement (Fe₂O₃'s is nearly doubled), γ within about threefold. Some Mott insulators stay metallic. Its bands are r²SCAN's, or PBEsol's if that loop fails, lets a d count run away or loses a high spin. In our tests its gaps on r²SCAN's and PBEsol's bands differed by up to about 0.8 eV, either way. On r²SCAN's its γ was lower in 9 of 10 metals, typically by 15%, and so further below measurement in 8. On r²SCAN's bands over a third of the high-spin oxides of Mn, Fe and Co didn't settle, and so got no values. On PBEsol's, the fluoride MnF₂'s gap is 2 to 4 eV too narrow. Quantum ESPRESSO gives the bands and U. TRIQS gives the orbitals and lattice sums, and w2dynamics the Monte Carlo, which TRIQS repeats. Our own scripts run the loop, fit the self-energy, and derive gaps, masses and γ.", "caveats": ["The real crystal has Ba and Sr at random. This is an ordered cubic model of it, in which they alternate."]}, "notes": ["Its times may leave out other runs that it had begun."], "structure": {"cell": {"a": 7.905}, "sites": [["Ba", "4a", 0, 0, 0], ["Sr", "4b", 0.5, 0.5, 0.5], ["Ti", "8c", 0.25, 0.25, 0.25], ["O", "24d", 0, 0.25, 0.25]], "relaxed_in": "r²SCAN", "starting_structure": "a guess, made by putting Sr on some of the Ba sites of a supercell of BaTiO3"}, "notes_on_the_results": {"notes": ["In PBEsol without spin, the d shell of Ti has under 0.25 states in the nearest 1.5 eV of the filled bands or of the empty ones. That is this method's cut-off, so it finds no open shell to correlate."]}, "run_times": {"this_calculation": ["Quantum ESPRESSO, PBEsol ground state with its orbital projections (10 atoms): 15 s on 16 vCPUs (AMD EPYC)."]}}